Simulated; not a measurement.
{"formula": "Ca2RhCu", "space_group": "Amm2", "property": "electric field gradients and quadrupole couplings", "method": {"name": "r²SCAN", "program": "dft", "known_error": "In our tests on 74 crystals, 83 quadrupole couplings of various elements lay typically 10% from the measured ones, and within 25% four times in five, though small ones can be far off."}, "notes": ["The gradients are for atoms at rest. Vzz is the tensor's principal value of largest size. A coupling is the size of eQVzz/h, for the isotope's tabulated quadrupole moment Q (Stone, IAEA, INDC(NDS)-0833, 2021). A site's number counts its element's sites in the structure's order."], "caution": "Some of these results are doubtful; see the notes after them.", "structure": {"cell": {"a": 4.19, "b": 4.15, "c": 10.48}, "sites": [["Ca", "2a", 0, 0, 0], ["Ca", "2b", 0.5, 0, 0.283], ["Rh", "2a", 0, 0, 0.7015], ["Cu", "2b", 0.5, 0, 0.582]], "relaxed_in": "r²SCAN", "starting_structure": "a calculated one from the Alexandria database"}, "values": {"sites": {"Ca1": {"Vzz_1e21_V_per_m2": 2.01, "asymmetry": 0.01, "isotope": "43Ca", "quadrupole_coupling_size_MHz": 1.98, "highest_NQR_line_MHz": 0.425}, "Ca2": {"Vzz_1e21_V_per_m2": -1.77, "asymmetry": 0.39, "isotope": "43Ca", "quadrupole_coupling_size_MHz": 1.75, "highest_NQR_line_MHz": 0.369}, "Rh": {"Vzz_1e21_V_per_m2": 2.28, "asymmetry": 0.22}, "Cu": {"Vzz_1e21_V_per_m2": -4.28, "asymmetry": 0.73, "Vzz_axis": "along a", "isotope": "63Cu", "quadrupole_coupling_size_MHz": 22.8, "highest_NQR_line_MHz": 12.3}}}, "ground_state": {"method": "r²SCAN", "program": "dft", "energy_above_hull_meV_per_atom": 44, "magnetic_order": "none"}, "notes_on_the_results": {"notes": ["By Löwdin's projections, Cu's d orbitals hold 9.75 electrons, and dxy + dx²−y² − (dxz + dyz)/2 − dz² is +0.04, with z along the axis of Vzz. These counts move charge from anions to cations, so they compare only between sites with like neighbours, and to about 0.03 electron. A positive imbalance makes Vzz more positive, but uneven p orbitals, which aren't counted, often outweigh it.", "At Ca1, Ca2 and Rh, a coarser mesh of k-points may change the gradient by up to a quarter, or by 0.04 × 10²¹ V/m² where it is small."]}, "run_times": {"this_property": ["r²SCAN single point with electric field gradients, 2 runs (4 atoms): 16 s (4,320 k-points) and 63 s (11,520 k-points) on 16 vCPUs.", "r²SCAN single point (4 atoms, 2,304 k-points): 76 s on 4 vCPUs (Intel Xeon).", "Together these used 26 vCPU-minutes."]}}